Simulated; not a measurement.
{"formula": "TaMn4Ru", "space_group": "F-43m", "property": "magnetic ground state among collinear orders", "method": {"name": "r²SCAN", "program": "dft", "known_error": "On metals of V to Ni other than oxides and halides in our tests, it told rightly whether a magnet has a net moment or is an antiferromagnet in 82 of 96, made strong magnets' net moments 14% too large on average, and gave moments to 13 of 22 that have no magnetic order. Its competing phases and elements may have used any of our builds. Put on one zero, their energies agreed within 0.13 meV per atom in nine of ten, but about one magnetic run in fifty ended in another state."}, "notes": ["The moments are spins alone, and a site's is that within a sphere whose radius is about 0.4 of its atom's shortest bond.", "The values with spin–orbit coupling rest on a further run, with no atom moved and the spins started along c. All the others leave it out.", "The polarisation is averaged over about 0.1 eV.", "Moments that are too large can reverse the polarisation's sign, as they do in iron.", "In our tests r²SCAN made most magnetic metals' net moments too large, a few by over half. A weak moment can be several times too large, and even a large one may not be real."], "caution": "Some of these results are doubtful; see the notes after them.", "structure": {"cell": {"a": 6.846}, "sites": [["Ta", "4a", 0, 0, 0], ["Mn", "16e", 0.6246, 0.6246, 0.6246], ["Ru", "4c", 0.25, 0.25, 0.25]], "relaxed_in": "r²SCAN", "starting_structure": "a calculated one from the Alexandria database"}, "values": {"magnetic_order": "ferrimagnetic", "kind_of_order_is_decided_in_this_method": false, "net_moment_μB_per_formula_unit": 1.08, "magnetisation_T": 0.16, "site_moments_μB": {"Ta": 0.04, "Mn": [2.85, -2.42], "Ru": 0.14}, "spin_polarisation_at_fermi_level_percent": 10, "with_spin_orbit": {"sizes_of_spin_moments_μB": {"Mn": {"from": 2.42, "to": 2.84}}, "net_spin_moment_μB_per_formula_unit": 1.06}, "without_it_on_the_same_k_points": {"sizes_of_spin_moments_μB": {"Mn": {"from": 2.42, "to": 2.85}}, "net_spin_moment_μB_per_formula_unit": 1.08}, "list_of_orders": [{"order": "the ground state's order (spins opposed in 2/3 of the Mn–Mn pairs at 2.39 Å, 2/3 at 2.41 Å and 2/3 at 4.16 Å)", "energy_meV_per_magnetic_atom": -183}, {"order": "spins opposed in half of the Mn–Mn pairs at 2.39 Å, none at 2.41 Å and half at 4.16 Å (0.3 μB on Ru)", "energy_meV_per_magnetic_atom": -130}, {"order": "spins opposed in 2/3 of the Mn–Mn pairs at 2.39 Å, 2/3 at 2.41 Å and 1/3 at 4.16 Å (no moment on Ru)", "energy_meV_per_magnetic_atom": -127}, {"order": "spins opposed in 2/3 of the Mn–Mn pairs at 2.39 Å, none at 2.41 Å and 2/3 at 4.16 Å (0.5 μB on Ru)", "energy_meV_per_magnetic_atom": -126}, {"order": "parallel spins (0.8 μB on Ru)", "energy_meV_per_magnetic_atom": 0}]}, "ground_state": {"method": "r²SCAN", "program": "dft", "energy_above_hull_meV_per_atom": 160}, "notes_on_the_results": {"notes": ["By their coarse meshes of k-points, the list's energies can be several meV off.", "The magnetic order is undecided, since the lowest states are too close to rank with confidence. One of them has opposed spins and no net moment, and the values are for another. Spins are opposed in 2/3 of the Mn–Mn pairs at 2.41 Å and in 2/3 at 2.43 Å.", "This is the lowest state found from 19 collinear starts. The list's distances and energies, per Mn, are from rougher runs with fewer k-points, on the structure relaxed from parallel spins. With the two compared states relaxed and with the full k-points, this state lies 192 meV per Mn below parallel spins. The list leaves out further states, from −125 up.", "In its magnetic order, a distortion strains the crystal by up to 2.7% and shifts atoms by up to 0.02 Å, which is averaged out in the structure that is given."]}}